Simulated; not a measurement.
{"formula": "YZrCu", "space_group": "P4/nmm", "property": "orbital make-up of the electronic states", "method": {"name": "r²SCAN, with Löwdin's projections of the states", "program": "our DFT code", "known_error": "In our tests on 61 crystals, our DFT code and VASP agreed within 0.05 eV on a centre and 1 point on a share nine times in ten, but another choice of orbitals often changes a share by 10 to 60% of itself, and typically moves a centre by 0.1 eV, or by 0.3 for an early metal's d and 0.7 for a metal's p."}, "notes": ["Our DFT code projects the states on free atoms' orbitals, made orthogonal by Löwdin's method, and our own script averages over energy, so counts and shares are approximate.", "A shell's centre is the mean energy of the middle 80% of its filled states, over all its element's atoms, and its marks are the means around their 10% and 90% points. Its count includes its share of the bonds, so a formally empty shell has one too.", "Energies are from the Fermi level, and states are counted down to −12 eV, or −17 for Y 4d and Zr 4d. A shell may have gaps between its marks, so its centre is a mean and needn't be a level. Weight in a distant band can pull a mark far out, and the centre too.", "Densities of states are of both spins, and are converged to about 5%, except beside narrow peaks and in dips. Those at the Fermi level are averaged over about 0.1 eV, so beside a steep edge they take in its tail.", "The rest of the states lies in shells that aren't named, such as most elements' outer s, or in no orbital, as between the atoms. Most metals' empty p shells aren't projected on, so their neighbours' counts and shares take in part of that weight.", "The d shell of Y is wide enough to take in part of the neighbours' states, so its weight in the filled states and at the Fermi level can be too high."], "values": {"filled_shells": {"Y 4d": {"electrons_per_atom": 2.1, "centre_eV": -1.33, "lower_mark_eV": -3.7, "upper_mark_eV": -0.2}, "Zr 4d": {"electrons_per_atom": 3.2, "centre_eV": -1.59, "lower_mark_eV": -3.8, "upper_mark_eV": -0.3}, "Cu 3d": {"electrons_per_atom": 9.6, "centre_eV": -3.5, "lower_mark_eV": -3.8, "upper_mark_eV": -3.1}}, "states_at_the_fermi_level_per_eV_per_atom": 0.53, "mean_states_per_eV_per_atom_in_ranges_from_the_fermi_level": {"−1.5 to 0 eV": 0.92, "−0.3 to 0 eV": 0.87, "0 to 0.3 eV": 0.64, "0 to 1.5 eV": 0.88}, "shares_at_the_fermi_level_percent": {"Zr 4d": 50, "Y 4d": 30, "Cu 3d": 7, "the rest": 13}, "states_at_the_fermi_level_per_eV_per_atom_of_its_element": {"Y 4d": 0.48, "Zr 4d": 0.78, "Cu 3d": 0.11}}, "structure": {"origin_choice": 2, "cell": {"a": 4.489, "c": 6.735}, "sites": [["Y", "2c", 0.25, 0.25, 0.3744], ["Zr", "2a", 0.75, 0.25, 0], ["Cu", "2c", 0.25, 0.25, 0.7747]], "relaxed_in": "r²SCAN", "starting_structure": "a calculated one from the Alexandria database"}, "ground_state": {"method": "r²SCAN", "program": "our DFT code", "energy_above_hull_meV_per_atom": 57, "magnetic_order": "none"}, "notes_on_the_results": {"notes": ["Within 1.5 eV of the Fermi level the density of states, per eV and atom and averaged over about 0.1 eV, is highest (1.36) at −0.40 eV. It stays above half of that from −1.18 to −0.08 eV. Within 1.5 eV of the Fermi level it is lowest (0.23) at −1.35 eV."]}, "run_times": {"this_property": ["Our DFT code, r²SCAN single point with density of states (6 atoms, 384 k-points, 2,250-point k-mesh for the density of states): 62 s on 4 vCPUs (Intel Xeon)."]}}